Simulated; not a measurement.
{"material": "amorphous SiO₂/largely crystalline HfO₂ with an oxide layer of 50% In and 50% Sr", "family": "dipole layers between amorphous silica and largely crystalline hafnia", "design": {"dopant": "Sr", "codopant": "In", "share": 50}, "added_cations_1e14_per_cm2": {"In": 3.63, "Sr": 3.63}, "method": "Learned potentials made this structure. NEP89 quenched the two films, and PET-MAD relaxed them, and then, with every mass set to 25 u, melted the middle of the stack at 5000 K, held it at 3200 K for 4.5 ps, cooled it to 1400 K in 9 ps and then to 100 K, and relaxed it. r²SCAN at 500 eV (PAW, Γ point, dipole correction) then relaxed it for up to 12 steps, towards 0.12 eV/Å. Atoms tagged 0 stayed where the potentials put them, and those tagged 2 moved as one body. The undoped stacks' and crystalline oxides' values were calculated beforehand in the DFT code, with the same PAW files. A threshold shift is the vacuum step of a blank, which is the same stack with a layer of HfO₂, less this stack's.", "check_against_measurements": "This method missed its check: for six elements, differences between mean shifts were 0.32 V off, where 0.25 was allowed and predicting no change gives 0.44. That supports a large change's direction, and not its size. The other quantities are unchecked. No measured shift was compared for In. Measured with Sr alone, in other stacks: the most negative of five caps of unknown dose (Kirsch et al., Applied Physics Letters, 2008), whose shifts were 0.25 to 0.6 V in size (Sivasubramani et al., VLSI Symposium 2007).", "limits": "There is no silicon channel, gate metal or fixed charge, and the layer was put at the interface by hand. The potentials have no explicit long-range electrostatics. PET-MAD's energies favour large dipoles more than r²SCAN's do, so it probably exaggerates differences between layers. The slab's free faces can set its gap. The melt's height is fixed by an assumed volume for each oxide, which the added thickness mostly repeats.", "note": "This is one small glass. Its step scatters from glass to glass by 0.6 to 1.2 V, depending on the layer, so only the mean of many is a prediction. A state's shares are as the DFT code divides it among the atoms, and another division would give other shares.", "zero_of_the_shifts": "The blank only adds HfO₂ to HfO₂, which should shift nothing, yet its vacuum step lies 0.26 ± 0.05 V from that of the stack with no layer, for an unknown cause. So the zero of these shifts is unsure by about that much, and those from the blank were mostly more negative than the measured ones.", "threshold_shift_of_all_cells_V": {"mean": -0.814, "standard_error": 0.07, "cells": 127, "mean_from_the_stack_with_no_layer": -0.549}, "r2SCAN": {"vacuum_step_hafnia_less_silica_eV": 0.024, "slab_gap_eV": 3.147, "highest_filled_state_shares": {"Si": 0.0, "O": 0.95, "Hf": 0.03, "Sr": 0.01, "In": 0.02}, "lowest_empty_state_shares": {"Si": 0.03, "O": 0.56, "Hf": 0.05, "Sr": 0.03, "In": 0.33}, "threshold_shift_V": -1.876, "largest_force_left_eV_per_angstrom": 0.105, "dopants": {"In": {"effective_coordination_number": 4.54, "oxygen_bond_angstrom": 2.132, "share_of_its_oxygens_on_Si": 0.38, "share_of_its_oxygens_on_Hf": 0.54}, "Sr": {"effective_coordination_number": 4.63, "oxygen_bond_angstrom": 2.5, "share_of_its_oxygens_on_Si": 0.61, "share_of_its_oxygens_on_Hf": 0.33}}, "Si_O_Si_bridges": 44, "oxygens_on_one_Si": 9, "O_O_bonds": 0}, "structure_from_the_learned_potentials": {"cell_angstrom": [10.5, 10.5, 29.0], "elements": "Si Si Si O O O O O Si O O O O O O O O O Si O Si O O O Si O O O O O Si O Si O O Si Si O Si Si Si O O O Si O O O Si O O Si O Si Si O O O O O O O O Si O O O Si Si O Si Si Hf O O Hf Hf O Hf O O O O O O Hf O Hf O Hf Hf O O Hf Hf O O O O Hf O O Hf O O O O Hf Hf Hf O Hf O O O O O Hf O O O O O Hf O Hf Hf O Hf O O O Hf O Hf O O O O O Hf O O O O O O Sr O Sr O In In In O O Sr O In O Sr O", "tags": "101000110010010110110100101010110101100011110110011011010001100101011000122122212221121222221212122211121121112211112121112121221111222221211121111111111111111111", "positions_angstrom": [[4.999, 8.038, 11.523], [5.356, 6.507, 5.916], [5.649, 1.42, 9.245], [4.18, 5.397, 5.755], [1.628, 4.806, 5.683], [1.114, 8.47, 7.85], [4.715, 1.576, 10.556], [4.764, 4.151, 14.958], [8.049, 5.33, 6.127], [6.78, 2.412, 8.58], [8.042, 0.614, 12.328], [6.089, 2.103, 6.063], [2.906, 4.525, 7.979], [1.113, 2.431, 12.719], [0.042, 10.028, 6.051], [8.097, 2.981, 11.011], [6.193, 7.266, 12.246], [6.75, 5.894, 5.322], [2.859, 5.604, 9.231], [9.464, 8.397, 12.92], [1.043, 8.726, 6.257], [5.406, 8.086, 9.884], [2.514, 9.02, 5.698], [9.442, 9.755, 8.384], [0.301, 1.69, 9.577], [4.476, 9.098, 7.602], [1.262, 7.368, 12.423], [7.927, 3.803, 6.636], [0.903, 10.196, 12.702], [8.487, 1.21, 6.833], [9.395, 3.952, 10.701], [1.539, 1.151, 10.462], [0.017, 8.71, 9.007], [10.068, 4.46, 12.065], [3.513, 2.834, 6.042], [1.646, 1.025, 12.105], [8.078, 1.337, 10.92], [0.571, 7.324, 5.597], [4.574, 1.642, 6.415], [4.758, 7.742, 8.436], [4.739, 3.042, 16.068], [9.475, 0.983, 10.188], [6.89, 0.532, 10.007], [3.175, 0.803, 12.511], [0.358, 5.767, 6.036], [0.065, 3.263, 9.806], [0.396, 9.04, 10.539], [5.62, 6.753, 7.498], [9.351, 6.058, 8.562], [2.129, 5.016, 12.632], [8.818, 5.114, 9.749], [4.083, 9.208, 6.021], [3.673, 5.257, 10.588], [0.861, 4.026, 13.003], [9.804, 0.37, 7.255], [9.516, 7.465, 9.302], [4.896, 7.964, 5.296], [0.142, 5.61, 7.657], [4.504, 1.344, 8.02], [5.538, 1.613, 13.075], [1.514, 6.093, 10.109], [0.369, 1.413, 7.959], [4.37, 0.25, 5.597], [2.365, 6.271, 11.563], [9.456, 5.36, 5.301], [7.794, 3.522, 14.131], [3.315, 7.041, 8.602], [0.378, 8.717, 12.187], [4.703, 0.77, 12.012], [8.207, 6.273, 7.448], [3.06, 4.377, 6.355], [7.349, 2.369, 7.044], [6.459, 7.537, 18.203], [9.955, 5.177, 23.647], [6.459, 7.984, 23.703], [8.204, 10.051, 19.582], [1.209, 9.135, 23.272], [9.957, 10.426, 23.649], [8.206, 3.884, 23.276], [2.937, 1.036, 20.04], [1.207, 7.665, 21.881], [1.206, 5.14, 21.689], [2.956, 5.177, 23.643], [8.231, 3.493, 17.943], [10.114, 8.716, 16.262], [2.957, 1.301, 22.173], [10.18, 9.001, 19.323], [8.209, 9.134, 23.276], [6.454, 2.734, 23.704], [6.456, 1.298, 22.178], [1.206, 3.885, 23.271], [8.205, 2.413, 21.89], [6.416, 3.693, 19.723], [2.958, 6.551, 22.173], [8.168, 4.865, 19.582], [4.715, 10.39, 21.691], [6.455, 8.976, 19.827], [2.958, 7.987, 23.699], [4.712, 5.141, 21.691], [4.707, 3.884, 23.274], [2.949, 6.267, 20.002], [4.816, 8.808, 17.992], [1.204, 10.265, 19.639], [8.208, 7.664, 21.887], [9.956, 6.328, 19.937], [6.084, 2.019, 16.106], [8.206, 5.137, 21.693], [3.12, 7.503, 18.042], [9.762, 7.393, 18.024], [2.872, 2.257, 18.202], [4.71, 7.665, 21.885], [9.955, 1.298, 22.176], [2.777, 9.034, 19.381], [6.517, 7.784, 16.103], [1.169, 0.976, 18.04], [6.435, 6.25, 20.029], [8.206, 10.388, 21.694], [6.52, 2.219, 18.275], [6.456, 5.175, 23.65], [9.935, 1.038, 20.042], [8.142, 8.718, 18.022], [3.028, 3.764, 19.617], [1.205, 10.39, 21.689], [10.003, 2.396, 18.36], [9.96, 7.986, 23.699], [4.706, 10.111, 19.584], [4.711, 9.135, 23.274], [1.205, 2.414, 21.882], [1.231, 5.017, 19.509], [4.726, 1.002, 18.191], [6.551, 1.002, 19.997], [9.961, 3.821, 19.827], [6.458, 6.548, 22.177], [4.708, 2.415, 21.884], [9.956, 6.549, 22.175], [6.458, 10.425, 23.652], [2.958, 10.427, 23.642], [1.172, 3.567, 17.998], [2.955, 2.737, 23.697], [1.203, 6.504, 17.944], [4.725, 4.905, 19.536], [4.857, 3.548, 17.711], [9.957, 2.736, 23.701], [9.402, 6.256, 15.821], [9.805, 2.171, 16.244], [7.793, 10.195, 15.078], [2.936, 8.035, 16.194], [1.247, 6.762, 15.02], [3.357, 2.179, 16.23], [4.868, 9.663, 15.802], [5.105, 9.662, 11.918], [9.403, 0.155, 16.313], [8.327, 8.022, 15.127], [7.302, 1.528, 14.174], [8.114, 6.193, 18.095], [3.55, 7.432, 11.819], [5.793, 4.585, 12.987], [4.725, 6.243, 18.031], [9.182, 4.131, 15.511], [8.258, 0.892, 18.041], [7.845, 8.757, 11.188], [0.525, 4.37, 14.52]]}, "structure_after_r2SCAN": {"cell_angstrom": [10.5, 10.5, 29.0], "elements": "Si Si Si O O O O O Si O O O O O O O O O Si O Si O O O Si O O O O O Si O Si O O Si Si O Si Si Si O O O Si O O O Si O O Si O Si Si O O O O O O O O Si O O O Si Si O Si Si Hf O O Hf Hf O Hf O O O O O O Hf O Hf O Hf Hf O O Hf Hf O O O O Hf O O Hf O O O O Hf Hf Hf O Hf O O O O O Hf O O O O O Hf O Hf Hf O Hf O O O Hf O Hf O O O O O Hf O O O O O O Sr O Sr O In In In O O Sr O In O Sr O", "tags": "101000110010010110110100101010110101100011110110011011010001100101011000122122212221121222221212122211121121112211112121112121221111222221211121111111111111111111", "positions_angstrom": [[5.025, 8.016, 11.499], [5.356, 6.507, 5.916], [5.652, 1.407, 9.226], [4.18, 5.397, 5.755], [1.628, 4.806, 5.683], [1.114, 8.47, 7.85], [4.761, 1.569, 10.556], [4.727, 4.25, 14.6], [8.049, 5.33, 6.127], [6.78, 2.412, 8.58], [8.038, 0.587, 12.205], [6.089, 2.103, 6.063], [2.906, 4.525, 7.979], [1.111, 2.429, 12.663], [0.042, 10.028, 6.051], [8.085, 2.965, 10.921], [6.269, 7.28, 12.166], [6.75, 5.894, 5.322], [2.875, 5.594, 9.227], [9.434, 8.378, 12.736], [1.043, 8.726, 6.257], [5.423, 8.073, 9.862], [2.514, 9.02, 5.698], [9.442, 9.755, 8.384], [0.317, 1.704, 9.561], [4.476, 9.098, 7.602], [1.291, 7.411, 12.33], [7.927, 3.803, 6.636], [0.863, 10.211, 12.676], [8.487, 1.21, 6.833], [9.387, 3.943, 10.666], [1.552, 1.153, 10.433], [0.017, 8.71, 9.007], [10.063, 4.457, 12.016], [3.513, 2.834, 6.042], [1.642, 1.021, 12.077], [8.077, 1.328, 10.82], [0.571, 7.324, 5.597], [4.574, 1.642, 6.415], [4.758, 7.742, 8.436], [4.736, 3.082, 15.644], [9.484, 0.988, 10.122], [6.9, 0.485, 9.903], [3.166, 0.752, 12.459], [0.358, 5.767, 6.036], [0.067, 3.276, 9.768], [0.453, 9.077, 10.491], [5.62, 6.753, 7.498], [9.351, 6.058, 8.562], [2.091, 5.03, 12.595], [8.799, 5.114, 9.73], [4.083, 9.208, 6.021], [3.704, 5.232, 10.56], [0.844, 4.012, 12.967], [9.804, 0.37, 7.255], [9.52, 7.466, 9.302], [4.896, 7.964, 5.296], [0.142, 5.61, 7.657], [4.504, 1.344, 8.02], [5.551, 1.457, 13.107], [1.532, 6.079, 10.085], [0.369, 1.413, 7.959], [4.37, 0.25, 5.597], [2.373, 6.267, 11.54], [9.456, 5.36, 5.301], [7.788, 3.627, 13.834], [3.315, 7.041, 8.602], [0.383, 8.737, 12.119], [4.703, 0.737, 11.995], [8.207, 6.273, 7.448], [3.06, 4.377, 6.355], [7.349, 2.369, 7.044], [6.488, 7.544, 17.696], [9.988, 5.171, 23.136], [6.492, 7.978, 23.192], [8.245, 10.048, 19.078], [1.242, 9.129, 22.761], [9.99, 10.421, 23.137], [8.239, 3.879, 22.765], [2.95, 1.046, 19.513], [1.24, 7.659, 21.37], [1.239, 5.135, 21.178], [2.989, 5.172, 23.132], [8.292, 3.57, 17.378], [10.287, 8.706, 15.85], [2.99, 1.296, 21.662], [10.2, 9.012, 18.849], [8.242, 9.128, 22.765], [6.487, 2.729, 23.192], [6.489, 1.292, 21.667], [1.24, 3.879, 22.76], [8.238, 2.408, 21.379], [6.474, 3.697, 19.213], [2.991, 6.546, 21.662], [8.198, 4.887, 19.098], [4.748, 10.385, 21.179], [6.509, 8.975, 19.312], [2.991, 7.982, 23.187], [4.746, 5.136, 21.18], [4.74, 3.879, 22.762], [2.995, 6.267, 19.491], [4.851, 8.819, 17.504], [1.233, 10.256, 19.138], [8.241, 7.658, 21.376], [9.992, 6.323, 19.434], [6.128, 2.138, 15.723], [8.239, 5.132, 21.182], [3.177, 7.518, 17.584], [9.798, 7.39, 17.546], [2.9, 2.27, 17.73], [4.743, 7.66, 21.374], [9.988, 1.293, 21.665], [2.814, 9.043, 18.905], [6.523, 7.763, 15.611], [1.169, 0.942, 17.497], [6.45, 6.248, 19.53], [8.239, 10.383, 21.182], [6.549, 2.214, 17.812], [6.49, 5.169, 23.139], [9.994, 1.049, 19.539], [8.191, 8.73, 17.483], [3.043, 3.769, 19.153], [1.238, 10.385, 21.178], [10.033, 2.39, 17.872], [9.993, 7.981, 23.188], [4.755, 10.117, 19.085], [4.744, 9.129, 22.763], [1.238, 2.408, 21.371], [1.269, 5.009, 19.014], [4.777, 1.011, 17.701], [6.565, 0.988, 19.51], [9.977, 3.818, 19.317], [6.492, 6.543, 21.666], [4.741, 2.41, 21.373], [9.989, 6.544, 21.664], [6.491, 10.419, 23.141], [2.992, 10.422, 23.131], [1.207, 3.552, 17.514], [2.988, 2.732, 23.186], [1.258, 6.493, 17.46], [4.752, 4.914, 19.039], [4.813, 3.554, 17.287], [9.99, 2.731, 23.19], [9.412, 6.347, 15.486], [9.768, 2.147, 15.752], [7.912, 10.222, 14.818], [2.992, 8.064, 15.745], [1.295, 6.693, 14.802], [3.39, 2.17, 15.755], [4.862, 9.641, 15.284], [5.081, 9.626, 11.872], [9.646, 0.132, 15.907], [8.373, 8.097, 14.76], [7.436, 1.606, 14.038], [8.127, 6.213, 17.632], [3.605, 7.369, 11.827], [5.878, 4.746, 12.742], [4.766, 6.246, 17.526], [9.061, 4.233, 15.319], [8.294, 0.931, 17.59], [7.831, 8.788, 11.027], [0.494, 4.345, 14.468]]}, "run_times": ["melt and quench of 2 cells with the learned potential PET-MAD, 64 runs (162 atoms): 3,182 to 5,678 s each on 4 vCPUs (AMD EPYC, Intel Xeon).", "r²SCAN relaxation, 128 runs (162 atoms): 132 to 921 s each on 16 vCPUs (AMD EPYC, Intel Xeon).", "HSE06 single point, 4 runs (162 atoms): 503 to 770 s each on 16 vCPUs (AMD EPYC)."]}